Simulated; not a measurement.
{"formula": "NaTl3Fe2Cl8", "space_group": "C2", "property": "magnetic ground state among collinear orders", "method": {"name": "r²SCAN+U+rVV10 (U = 2.5 eV on Fe)", "program": "dft", "known_error": "On oxides and halides with a U in our tests, it told rightly whether a magnet has a net moment or is an antiferromagnet in 158 of 184, missed measured ordered moments by 0.3 μB on average, and gave an order to 10 of 11 that really have none. Its competing phases and elements may have used any of our builds. Put on one zero, their energies agreed within 0.13 meV per atom in nine of ten, but about one magnetic run in fifty ended in another state."}, "notes": ["The moments are spins alone, and a site's is that within a sphere whose radius is about 0.4 of its atom's shortest bond.", "A label such as Cl4 counts that element's sites, in the structure's order.", "The values with spin–orbit coupling rest on a further run, with no atom moved and the spins started along c. All the others leave it out.", "In our tests on five chlorides and bromides, the gap in r²SCAN with a U was up to 1.5 eV too narrow.", "With a U, an order of the d orbitals can distort a crystal far more than it really does."], "caution": "Some of these results are doubtful; see the notes after them.", "structure": {"cell": {"a": 12.48, "b": 7.013, "c": 8.863, "beta": 90.07}, "sites": [["Na", "2a", 0, 0, 0], ["Tl", "2b", 0, 0.0521, 0.5], ["Tl", "4c", 0.1668, 0.4994, 0.1168], ["Fe", "4c", 0.1702, 0.5071, 0.687], ["Cl", "4c", 0.0605, 0.2838, 0.8142], ["Cl", "4c", 0.1003, 0.7797, 0.7906], ["Cl", "4c", 0.1671, 0.961, 0.1881], ["Cl", "4c", 0.1765, 0.3782, 0.4517]], "relaxed_in": "r²SCAN+U+rVV10 (U = 2.5 eV on Fe)", "starting_structure": "a calculated one from the Alexandria database"}, "values": {"magnetic_order": "antiferromagnetic", "kind_of_order_is_decided_in_this_method": true, "net_moment_μB_per_formula_unit": 0.0, "site_moments_μB": {"Fe": [3.48, -3.48], "Cl4": [0.04, -0.04], "Cl1": [0.04, -0.04], "Cl2": [0.04, -0.04], "Cl3": [0.03, -0.03]}, "with_spin_orbit": {"sizes_of_spin_moments_μB": {"Fe": 3.47}}, "without_it_on_the_same_k_points": {"sizes_of_spin_moments_μB": {"Fe": 3.48}}, "list_of_orders": [{"order": "the ground state's order (spins opposed in all of the Fe–Fe pairs at 5.22 Å, none at 5.38 Å and none at 6.86 Å)", "energy_meV_per_magnetic_atom": -2.3}, {"order": "spins opposed in all of the Fe–Fe pairs at 5.22 Å, none at 5.38 Å and all at 6.86 Å", "energy_meV_per_magnetic_atom": -2.2}, {"order": "spins opposed in all of the Fe–Fe pairs at 5.22 Å, all at 5.38 Å and all at 6.86 Å", "energy_meV_per_magnetic_atom": -1.9}, {"order": "spins opposed in all of the Fe–Fe pairs at 5.22 Å, all at 5.38 Å and none at 6.86 Å", "energy_meV_per_magnetic_atom": -1.6}, {"order": "parallel spins", "energy_meV_per_magnetic_atom": 0}]}, "ground_state": {"method": "r²SCAN+U+rVV10", "program": "dft", "energy_above_hull_meV_per_atom": 66}, "notes_on_the_results": {"notes": ["By their coarse meshes of k-points, the list's energies can be several meV off.", "The crystal's relaxation began in space group P-3m1 with 14 atoms in the primitive cell, and didn't keep that symmetry.", "Spins are opposed in all of the Fe–Fe pairs at 5.22 Å and in none at 5.38 Å.", "This is the lowest state found from ten collinear starts. The list's distances and energies, per Fe, are from rougher runs with fewer k-points, on the structure relaxed from parallel spins. With the full k-points, and relaxed only where that promised a gain, this state lies 2.3 meV per Fe below parallel spins. Relaxing this order promised next to no gain, so its structure is the one to which the parallel start relaxed. The list leaves out further states, from −1.5 up.", "The electrons with a U may settle in several states, and this is the lowest that a search found in this cell. The orbitals with a U have less symmetry than the starting structure, and the atoms were free to follow. A run that starts from free atoms' orbitals, with high parallel spins, ends instead in a metal. That lies 102 meV per atom above the lowest state that a search of the orbitals finds, with both on a starting guess that a learned potential had relaxed and DFT hadn't."]}}